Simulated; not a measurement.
{"subject": "Diffusion of Ti along the Σ7 (321)[-111] symmetric tilt boundary of W (bcc)", "series": ["Solutes and the host's own atoms diffusing along the Σ7 (321)[-111] symmetric tilt boundary of W (bcc), in which the moving element changes", "Diffusion of Ti along grain boundaries of W (bcc), in which the boundary changes", "Diffusion of Ti along the Σ7 (321)[-111] symmetric tilt boundary of metals, in which the host changes"], "method": "Plane-wave PAW r²SCAN, at a cutoff of 360 eV, with no spin–orbit coupling, zero-point energy, tunnelling or entropy. The periodic cell has 150 sites and one defect, 9.4 Å from its images. Its size is fixed, as are the atoms at its second boundary, 13.0 Å away. The perfect crystal's cell has 128 sites, and meshes that are about as dense. A learned potential proposed the defect's forms and the hops between them, some of several atoms at once, within about 4.5 Å of the boundary. An optimiser of ours then relaxed on r²SCAN's forces the forms that might be lowest, and the forms and saddles of the lowest routes, aiming at 0.03 eV/Å, on 4 k-points and with a Gaussian smearing of 0.25 eV. Those runs had no spin. It passed by those of the host's hops that the potential, corrected by the case's DFT results, put about 0.3 eV or more under their route's top. Hops in which atoms pass from site to site in a ring round the cell were left out. Each relaxed hop was traced from end to end, in steps that move no atom by more than about 1 Å, so a short one may have no points but its ends and its top. No frequencies were calculated. Each energy is a single point on 26 k-points, with a search for lower electronic states, extrapolated from a smearing of 0.15 eV. There the program solves a few k-points and interpolates to the rest, and the search's trials take a coarser mesh. The other methods are such single points on r²SCAN's deciding structures, on 26 k-points, scaled to their own volume of W: PBEsol (330 eV, lengths × 0.9952) and RPBE (330 eV, lengths × 1.0091). Lengths, charges and moments are r²SCAN's. A route is a chain of hops that carries Ti on without end, at least partly along the named direction, and its migration barrier is its highest point over that defect's lowest form. A guest and its vacancy or extra atom travel together, within about half the cell's width, so routes on which they part are left out. Each activation energy counts from the lowest state in its own cell, so where the boundary binds the mover it can have a higher one than the crystal and still carry more. An activation energy adds the cost of forming that defect from the lowest state of Ti in the same cell, with the host's atoms taken from or given to the perfect crystal.", "known_errors": "In random cases without a gap, a second search, twice as hard and on another potential, changed the easiest direction's value by 0.03 eV on average (2% of the mean value), and by over 0.1 eV in 4 of 32, and the other direction's by 0.02 eV on average (1% of the mean value), and by over 0.1 eV in 3 of 32. In tests, mostly of metals' grain boundaries, a new search in a cell of about twice the area changed the easiest direction's value by 0.15 eV on average (8% of the mean value), and by over 0.1 eV in 7 of 12, and the other direction's by 0.13 eV on average (6% of the mean value), and by over 0.1 eV in 3 of 11. One ordered boundary or interface at 0 K isn't a real one, which is more disordered and has many routes.", "lab_check": "This sort missed its lab check, of activation energies in metals. Differences between guests in one metal were off by 0.41 eV, or 148% of their measured size. Differences between metals' self-diffusion were off by 0.50 eV, or 54% of their measured size. Most guests' measurements are of the triple product, which includes segregation, and were compared with the route's top over the guest in the perfect crystal. The median of three of our higher-energy boundaries stood for a polycrystal. Each was taken in its easiest direction, though a real polycrystal needs the harder ones too.", "clean_boundary": {"method": "r²SCAN", "crystal": "bcc", "sigma": 7, "disorientation_deg": 38.21, "energy_J_m2": 2.531, "excess_volume_A": 0.29, "work_of_separation_J_m2": 5.1, "roomiest_hole_radius_A": 2.1, "roomiest_hole_radius_in_the_bulk_A": 1.77, "repeat_in_coincidence_cells": 1, "found_by": "A search of 3,081 trials on interatomic potentials, ranked by the learned PET-MAD, varied the grains' slide, the boundary's number of atoms and its repeat, at the crystal's composition. r²SCAN relaxed the lowest candidates, and this is the lowest of those that ended soundly, or the simplest that ties with it."}, "in_the_perfect_crystal": [{"defect": "Ti on a site", "searched": {"PET-MAD": {"starts": 5, "forms": 1}, "r²SCAN": {"forms": 1}}, "forms": [{"form": "A", "Ti": {"neighbours_A": {"W": [2.75, 2.75, 2.75, 2.75, 2.75, 2.75, 2.75, 2.75, 3.16, 3.16, 3.16, 3.16, 3.16, 3.16]}, "next_atom_beyond_those_A": 4.48, "Voronoi_volume_A3": 16.0, "from_the_nearest_W_site_A": 0.0, "Bader_charge_e": 1.28}, "over_the_lowest_form_eV": {"r²SCAN": 0.0}}], "lowest_form_over_the_lowest_state_of_Ti_here_eV": {"r²SCAN": 0.0, "PBEsol": 0.0, "RPBE": 0.0}}, {"defect": "Ti in place of W, with one W vacancy", "searched": {"PET-MAD": {"starts": 25, "forms": 5, "paths": 15}, "r²SCAN": {"forms": 4, "paths": 2, "further_tops_looked_at": 1}}, "forms": [{"form": "A", "Ti": {"neighbours_A": {"W": [2.75, 2.75, 2.75, 2.75, 2.75, 2.75, 2.76, 2.77, 3.16, 3.16, 3.16, 3.16, 3.16, 3.17]}, "next_atom_beyond_those_A": 4.48, "Voronoi_volume_A3": 16.0, "from_the_nearest_W_site_A": 0.0, "Bader_charge_e": 1.28}, "emptiest_W_site_before_it_was_emptied": {"neighbours_A": {"W": [2.74, 2.74, 2.74, 2.74, 2.74, 2.74, 2.74, 2.74, 3.17, 3.17, 3.17, 3.17, 3.17, 3.17]}, "next_atom_beyond_those_A": 4.48, "Voronoi_volume_A3": 15.9}, "nearest_atom_to_that_site_now_A": 2.71, "Ti_to_that_A": 5.25, "over_the_lowest_form_eV": {"r²SCAN": 0.0}}, {"form": "B", "Ti": {"neighbours_A": {"W": [2.75, 2.75, 2.75, 2.75, 2.76, 2.76, 2.76, 2.76, 3.15, 3.15, 3.15, 3.15, 3.16, 3.17]}, "next_atom_beyond_those_A": 4.47, "Voronoi_volume_A3": 16.0, "from_the_nearest_W_site_A": 0.01, "Bader_charge_e": 1.28}, "emptiest_W_site_before_it_was_emptied": {"neighbours_A": {"W": [2.74, 2.74, 2.74, 2.74, 2.74, 2.74, 2.74, 2.74, 3.17, 3.17, 3.17, 3.17, 3.17, 3.17]}, "next_atom_beyond_those_A": 4.48, "Voronoi_volume_A3": 15.9}, "nearest_atom_to_that_site_now_A": 2.71, "Ti_to_that_A": 4.47, "over_the_lowest_form_eV": {"r²SCAN": 0.03}}, {"form": "C", "Ti": {"neighbours_A": {"W": [2.75, 2.75, 2.75, 2.75, 2.75, 2.75, 2.75, 2.79, 3.16, 3.16, 3.16, 3.16, 3.16, 3.16]}, "next_atom_beyond_those_A": 4.48, "Voronoi_volume_A3": 16.0, "from_the_nearest_W_site_A": 0.0, "Bader_charge_e": 1.27}, "emptiest_W_site_before_it_was_emptied": {"neighbours_A": {"W": [2.74, 2.74, 2.74, 2.74, 2.74, 2.74, 2.74, 2.74, 3.17, 3.17, 3.17, 3.17, 3.17, 3.17]}, "next_atom_beyond_those_A": 4.48, "Voronoi_volume_A3": 15.9}, "nearest_atom_to_that_site_now_A": 2.7, "Ti_to_that_A": 5.49, "over_the_lowest_form_eV": {"r²SCAN": 0.1}}, {"form": "D", "Ti": {"neighbours_A": {"W": [2.73, 2.73, 2.73, 2.77, 2.77, 2.78, 2.84, 3.09, 3.09, 3.09, 3.21, 3.21, 3.21]}, "next_atom_beyond_those_A": 4.37, "Voronoi_volume_A3": 17.8, "from_the_nearest_W_site_A": 0.1, "Bader_charge_e": 1.3}, "emptiest_W_site_before_it_was_emptied": {"neighbours_A": {"W": [2.74, 2.74, 2.74, 2.74, 2.74, 2.74, 2.74, 2.74, 3.17, 3.17, 3.17, 3.17, 3.17, 3.17]}, "next_atom_beyond_those_A": 4.48, "Voronoi_volume_A3": 15.9}, "nearest_atom_to_that_site_now_A": 2.64, "Ti_to_that_A": 2.64, "over_the_lowest_form_eV": {"r²SCAN": 0.11}}], "lowest_form_over_the_lowest_state_of_Ti_here_eV": {"r²SCAN": 3.6, "PBEsol": 3.44, "RPBE": 3.23}, "main_hops": [{"hop": 1, "between_forms": ["D", "D"], "atoms_that_move_A": [["Ti", 2.54]], "Ti_at_the_top": {"neighbours_A": {"W": [2.69, 2.69, 2.69, 2.69, 2.69, 2.69]}, "next_atom_beyond_those_A": 3.4, "Voronoi_volume_A3": 19.8, "Bader_charge_e": 1.25}, "top_over_its_two_ends_eV": {"r²SCAN": [1.26, 1.26]}, "top_over_the_lowest_form_eV": {"r²SCAN": 1.38}}, {"hop": 2, "between_forms": ["D", "B"], "atoms_that_move_A": [["W", 2.67]], "W_at_the_top": {"neighbours_A": {"W": [2.67, 2.67, 2.67, 2.69, 2.7, 2.7]}, "next_atom_beyond_those_A": 3.26, "Voronoi_volume_A3": 19.5, "Bader_charge_e": 0.07}, "top_over_its_two_ends_eV": {"r²SCAN": [1.85, 1.94]}, "top_over_the_lowest_form_eV": {"r²SCAN": 1.97}}], "lowest_route_in_any_direction": {"hops_in_a_repeat": 7, "repeat_A": 2.74, "highest_hop": 2, "migration_barrier_eV": {"r²SCAN": 1.97, "PBEsol": 1.85, "RPBE": 1.75}}}, {"defect": "Ti as an interstitial, or on a site beside an interstitial W atom", "not_calculated": "The learned potential put this defect's forms, and any routes that it found, over 1 eV above another's."}], "at_the_boundary": [{"defect": "Ti on a site", "searched": {"PET-MAD": {"starts": 26, "forms": 10}, "r²SCAN": {"forms": 4}}, "forms": [{"form": "A", "Ti": {"height_A": 1.02, "neighbours_A": {"W": [2.76, 2.76, 2.79, 2.81, 2.84, 2.93, 2.95, 3.09, 3.21, 3.25, 3.33, 3.35]}, "next_atom_beyond_those_A": 3.45, "Voronoi_volume_A3": 18.8, "from_the_nearest_W_site_A": 0.1, "Bader_charge_e": 1.28}, "over_the_lowest_form_eV": {"r²SCAN": 0.0}}], "lowest_form_over_the_lowest_state_of_Ti_here_eV": {"r²SCAN": 0.0, "PBEsol": 0.0, "RPBE": 0.0}}, {"defect": "Ti in place of W, with one W vacancy", "searched": {"PET-MAD": {"starts": 292, "forms": 289, "paths": 911}, "r²SCAN": {"forms": 28, "paths": 22, "further_tops_looked_at": 12}}, "forms": [{"form": "A", "Ti": {"height_A": 0.83, "neighbours_A": {"W": [2.76, 2.82, 2.86, 2.95, 2.99, 3.02, 3.09, 3.23, 3.23, 3.26, 3.37, 3.45]}, "next_atom_beyond_those_A": 3.51, "Voronoi_volume_A3": 20.8, "from_the_nearest_W_site_A": 0.37, "Bader_charge_e": 1.32}, "emptiest_W_site_before_it_was_emptied": {"height_A": 0.61, "neighbours_A": {"W": [2.55, 2.62, 2.67, 2.74, 2.74, 2.75, 2.81, 2.92, 3.08, 3.08, 3.12, 3.21]}, "next_atom_beyond_those_A": 3.83, "Voronoi_volume_A3": 16.1}, "nearest_atom_to_that_site_now_A": 2.32, "Ti_to_that_A": 2.47, "over_the_lowest_form_eV": {"r²SCAN": 0.0}}, {"form": "B", "Ti": {"height_A": 0.99, "neighbours_A": {"W": [2.77, 2.78, 2.78, 2.8, 2.87, 2.93, 2.95, 3.09, 3.22, 3.22, 3.33, 3.34, 3.41]}, "next_atom_beyond_those_A": 3.69, "Voronoi_volume_A3": 18.8, "from_the_nearest_W_site_A": 0.12, "Bader_charge_e": 1.29}, "emptiest_W_site_before_it_was_emptied": {"height_A": 1.73, "neighbours_A": {"W": [2.55, 2.6, 2.69, 2.71, 2.74, 2.74, 2.75, 2.92, 3.04, 3.08, 3.09, 3.26]}, "next_atom_beyond_those_A": 3.83, "Voronoi_volume_A3": 15.9}, "nearest_atom_to_that_site_now_A": 2.3, "Ti_to_that_A": 5.49, "over_the_lowest_form_eV": {"r²SCAN": 0.29}}, {"form": "C", "Ti": {"height_A": 0.97, "neighbours_A": {"W": [2.72, 2.77, 2.81, 2.82, 2.82, 2.91, 2.97, 3.09, 3.2, 3.23, 3.28, 3.29, 3.35]}, "next_atom_beyond_those_A": 3.67, "Voronoi_volume_A3": 18.4, "from_the_nearest_W_site_A": 0.14, "Bader_charge_e": 1.29}, "emptiest_W_site_before_it_was_emptied": {"height_A": 1.73, "neighbours_A": {"W": [2.55, 2.6, 2.69, 2.71, 2.74, 2.74, 2.75, 2.92, 3.04, 3.08, 3.09, 3.26]}, "next_atom_beyond_those_A": 3.83, "Voronoi_volume_A3": 15.9}, "nearest_atom_to_that_site_now_A": 2.3, "Ti_to_that_A": 4.11, "over_the_lowest_form_eV": {"r²SCAN": 0.29}}, {"form": "D", "Ti": {"height_A": 0.71, "neighbours_A": {"W": [2.73, 2.76, 2.78, 2.82, 2.84, 2.84, 2.94, 3.04, 3.06, 3.21, 3.24, 3.25]}, "next_atom_beyond_those_A": 3.81, "Voronoi_volume_A3": 18.4, "from_the_nearest_W_site_A": 0.16, "Bader_charge_e": 1.25}, "emptiest_W_site_before_it_was_emptied": {"height_A": 1.73, "neighbours_A": {"W": [2.55, 2.6, 2.69, 2.71, 2.74, 2.74, 2.75, 2.92, 3.04, 3.08, 3.09, 3.26]}, "next_atom_beyond_those_A": 3.83, "Voronoi_volume_A3": 15.9}, "nearest_atom_to_that_site_now_A": 2.31, "Ti_to_that_A": 2.63, "over_the_lowest_form_eV": {"r²SCAN": 0.54}}, {"form": "E", "Ti": {"height_A": 1.0, "neighbours_A": {"W": [2.76, 2.87, 2.87, 2.9, 2.94, 2.98, 3.12, 3.13, 3.24, 3.3, 3.42, 3.44]}, "next_atom_beyond_those_A": 3.68, "Voronoi_volume_A3": 21.8, "from_the_nearest_W_site_A": 0.2, "Bader_charge_e": 1.3}, "emptiest_W_site_before_it_was_emptied": {"height_A": 1.1, "neighbours_A": {"W": [2.73, 2.74, 2.74, 2.75, 2.8, 2.87, 2.89, 3.12, 3.19, 3.25, 3.25, 3.33]}, "next_atom_beyond_those_A": 3.53, "Voronoi_volume_A3": 18.3}, "nearest_atom_to_that_site_now_A": 2.6, "Ti_to_that_A": 2.6, "over_the_lowest_form_eV": {"r²SCAN": 1.22}}, {"form": "F", "Ti": {"height_A": 1.03, "neighbours_A": {"W": [2.77, 2.77, 2.82, 2.87, 2.93, 2.95, 3.08, 3.23, 3.3, 3.34, 3.39]}, "next_atom_beyond_those_A": 3.49, "Voronoi_volume_A3": 21.6, "from_the_nearest_W_site_A": 0.12, "Bader_charge_e": 1.29}, "emptiest_W_site_before_it_was_emptied": {"height_A": 1.1, "neighbours_A": {"W": [2.73, 2.74, 2.74, 2.75, 2.8, 2.87, 2.89, 3.12, 3.19, 3.25, 3.25, 3.33]}, "next_atom_beyond_those_A": 3.53, "Voronoi_volume_A3": 18.3}, "nearest_atom_to_that_site_now_A": 2.65, "Ti_to_that_A": 2.69, "over_the_lowest_form_eV": {"r²SCAN": 1.25}}, {"form": "G", "Ti": {"height_A": 1.73, "neighbours_A": {"W": [2.57, 2.58, 2.7, 2.74, 2.75, 2.76, 2.77, 2.85, 3.03, 3.08, 3.08, 3.27]}, "next_atom_beyond_those_A": 3.73, "Voronoi_volume_A3": 15.9, "from_the_nearest_W_site_A": 0.07, "Bader_charge_e": 1.18}, "emptiest_W_site_before_it_was_emptied": {"height_A": 0.66, "neighbours_A": {"W": [2.74, 2.74, 2.74, 2.75, 2.8, 2.8, 2.81, 2.83, 3.18, 3.18, 3.21, 3.25, 3.26]}, "next_atom_beyond_those_A": 3.94, "Voronoi_volume_A3": 16.9}, "nearest_atom_to_that_site_now_A": 2.63, "Ti_to_that_A": 5.22, "over_the_lowest_form_eV": {"r²SCAN": 1.39}}, {"form": "H", "Ti": {"height_A": 1.71, "neighbours_A": {"W": [2.58, 2.61, 2.67, 2.71, 2.79, 2.81, 2.82, 2.97, 3.1, 3.14, 3.21]}, "next_atom_beyond_those_A": 3.88, "Voronoi_volume_A3": 17.8, "from_the_nearest_W_site_A": 0.2, "Bader_charge_e": 1.2}, "emptiest_W_site_before_it_was_emptied": {"height_A": 0.66, "neighbours_A": {"W": [2.74, 2.74, 2.74, 2.75, 2.8, 2.8, 2.81, 2.83, 3.18, 3.18, 3.21, 3.25, 3.26]}, "next_atom_beyond_those_A": 3.94, "Voronoi_volume_A3": 16.9}, "nearest_atom_to_that_site_now_A": 2.57, "Ti_to_that_A": 2.57, "over_the_lowest_form_eV": {"r²SCAN": 1.47}}, {"form": "I", "Ti": {"height_A": 1.73, "neighbours_A": {"W": [2.55, 2.6, 2.72, 2.74, 2.74, 2.76, 2.77, 2.9, 3.07, 3.08, 3.3]}, "next_atom_beyond_those_A": 3.77, "Voronoi_volume_A3": 17.0, "from_the_nearest_W_site_A": 0.05, "Bader_charge_e": 1.12}, "emptiest_W_site_before_it_was_emptied": {"height_A": 2.29, "neighbours_A": {"W": [2.69, 2.73, 2.74, 2.74, 2.74, 2.84, 2.84, 3.04, 3.18, 3.18, 3.22, 3.29]}, "next_atom_beyond_those_A": 3.53, "Voronoi_volume_A3": 17.7}, "nearest_atom_to_that_site_now_A": 2.55, "Ti_to_that_A": 3.0, "over_the_lowest_form_eV": {"r²SCAN": 1.78}}], "lowest_form_over_the_lowest_state_of_Ti_here_eV": {"r²SCAN": 1.97, "PBEsol": 1.94, "RPBE": 1.82}, "main_hops": [{"hop": 1, "between_forms": ["H", "D"], "atoms_that_move_A": [["Ti", 2.45]], "Ti_at_the_top": {"height_A": 1.48, "neighbours_A": {"W": [2.56, 2.58, 2.67, 2.7, 2.73, 2.9, 2.91, 3.04]}, "next_atom_beyond_those_A": 3.4, "Voronoi_volume_A3": 18.9, "Bader_charge_e": 1.2}, "top_over_its_two_ends_eV": {"r²SCAN": [0.21, 1.14]}, "top_over_the_lowest_form_eV": {"r²SCAN": 1.68}}, {"hop": 2, "between_forms": ["C", "one that isn't listed"], "atoms_that_move_A": [["W", 2.64]], "W_at_the_top": {"height_A": 1.69, "neighbours_A": {"W": [2.43, 2.55, 2.56, 2.69, 2.86, 3.08]}, "next_atom_beyond_those_A": 3.12, "Voronoi_volume_A3": 19.2, "Bader_charge_e": -0.02}, "top_over_the_lowest_form_eV": {"r²SCAN": 1.95}}, {"hop": 3, "between_forms": ["E", "F"], "atoms_that_move_A": [["Ti", 2.54]], "Ti_at_the_top": {"height_A": 0.88, "neighbours_A": {"W": [2.66, 2.76, 2.77, 2.95, 3.03, 3.27, 3.27]}, "next_atom_beyond_those_A": 3.46, "Voronoi_volume_A3": 23.9, "Bader_charge_e": 1.26}, "top_over_its_two_ends_eV": {"r²SCAN": [0.75, 0.72]}, "top_over_the_lowest_form_eV": {"r²SCAN": 1.97}}, {"hop": 4, "between_forms": ["B", "C"], "atoms_that_move_A": [["W", 2.68]], "W_at_the_top": {"height_A": 1.7, "neighbours_A": {"W": [2.43, 2.55, 2.57, 2.67, 2.85, 3.05]}, "next_atom_beyond_those_A": 3.13, "Voronoi_volume_A3": 19.1, "Bader_charge_e": -0.01}, "top_over_its_two_ends_eV": {"r²SCAN": [1.69, 1.69]}, "top_over_the_lowest_form_eV": {"r²SCAN": 1.98}}, {"hop": 5, "between_forms": ["one that isn't listed", "F"], "atoms_that_move_A": [["W", 2.66]], "W_at_the_top": {"height_A": 0.64, "neighbours_A": {"W": [2.62, 2.65, 2.67, 2.83, 2.87, 3.1, 3.11], "Ti": [2.78]}, "next_atom_beyond_those_A": 3.3, "Voronoi_volume_A3": 20.7, "Bader_charge_e": -0.04}, "top_over_the_lowest_form_eV": {"r²SCAN": 2.03}}, {"hop": 6, "between_forms": ["G", "one that isn't listed"], "atoms_that_move_A": [["W", 2.73]], "W_at_the_top": {"height_A": 0.57, "neighbours_A": {"W": [2.63, 2.68, 2.74, 2.77, 2.92, 3.0, 3.02, 3.14, 3.22]}, "next_atom_beyond_those_A": 3.54, "Voronoi_volume_A3": 20.3, "Bader_charge_e": 0.06}, "top_over_the_lowest_form_eV": {"r²SCAN": 2.35}}, {"hop": 7, "between_forms": ["one that isn't listed", "H"], "atoms_that_move_A": [["W", 2.69]], "W_at_the_top": {"height_A": 0.59, "neighbours_A": {"W": [2.64, 2.68, 2.75, 2.76, 2.93, 3.0, 3.01, 3.16], "Ti": [3.18]}, "next_atom_beyond_those_A": 3.54, "Voronoi_volume_A3": 20.3, "Bader_charge_e": 0.02}, "top_over_the_lowest_form_eV": {"r²SCAN": 2.4}}, {"hop": 8, "between_forms": ["G", "I"], "atoms_that_move_A": [["W", 2.57]], "W_at_the_top": {"height_A": 1.09, "neighbours_A": {"W": [2.68, 2.71, 2.73, 2.82, 2.87, 2.94, 3.19, 3.31, 3.35]}, "next_atom_beyond_those_A": 3.45, "Voronoi_volume_A3": 21.1, "Bader_charge_e": 0.04}, "top_over_its_two_ends_eV": {"r²SCAN": [1.04, 0.64]}, "top_over_the_lowest_form_eV": {"r²SCAN": 2.42}}], "lowest_route_along_[-111]": {"hops_in_a_repeat": 7, "repeat_A": {"[-111]": 2.74, "[1-45]": 0.0}, "highest_hop": 5, "migration_barrier_eV": {"r²SCAN": 2.03, "PBEsol": 1.92, "RPBE": 1.83}}, "lowest_route_along_[1-45]": {"hops_in_a_repeat": 19, "repeat_A": {"[-111]": 0.92, "[1-45]": 6.85}, "highest_hop": 8, "migration_barrier_eV": {"r²SCAN": 2.42, "PBEsol": 2.32, "RPBE": 2.22}}}, {"defect": "Ti as an interstitial, or on a site beside an interstitial W atom", "searched": {"PET-MAD": {"starts": 222, "forms": 55, "paths": 754}, "r²SCAN": {"forms": 41, "paths": 10, "further_tops_looked_at": 26}}, "forms": [{"form": "A", "Ti": {"height_A": 1.67, "neighbours_A": {"W": [2.22, 2.47, 2.63, 2.71, 2.76, 2.83, 2.92]}, "next_atom_beyond_those_A": 2.99, "Voronoi_volume_A3": 15.1, "from_the_nearest_W_site_A": 0.58, "Bader_charge_e": 1.04}, "W_atom_farthest_off_a_site": {"height_A": 0.47, "neighbours_A": {"Ti": [2.22], "W": [2.44, 2.56, 2.63, 2.69, 2.78, 2.89]}, "next_atom_beyond_those_A": 3.01, "Voronoi_volume_A3": 15.0, "from_the_nearest_W_site_A": 1.66}, "Ti_to_that_A": 2.22, "host_atoms_well_off_their_sites": 1, "over_the_lowest_form_eV": {"r²SCAN": 0.0}}, {"form": "B", "Ti": {"height_A": 0.54, "neighbours_A": {"W": [2.26, 2.37, 2.55, 2.62, 2.7, 2.75]}, "next_atom_beyond_those_A": 2.91, "Voronoi_volume_A3": 14.9, "from_the_nearest_W_site_A": 1.73, "Bader_charge_e": 0.94}, "over_the_lowest_form_eV": {"r²SCAN": 0.0}}, {"form": "C", "Ti": {"height_A": 0.66, "neighbours_A": {"W": [2.7, 2.73, 2.74, 2.8, 2.87, 2.88, 2.9, 2.96, 3.16, 3.18, 3.19, 3.23, 3.27, 3.46]}, "next_atom_beyond_those_A": 3.88, "Voronoi_volume_A3": 17.4, "from_the_nearest_W_site_A": 0.1, "Bader_charge_e": 1.27}, "W_atom_farthest_off_a_site": {"height_A": 0.55, "neighbours_A": {"W": [2.34, 2.44, 2.53, 2.64, 2.7, 2.85], "Ti": [2.7]}, "next_atom_beyond_those_A": 2.99, "Voronoi_volume_A3": 15.2, "from_the_nearest_W_site_A": 1.75}, "Ti_to_that_A": 2.7, "host_atoms_well_off_their_sites": 1, "over_the_lowest_form_eV": {"r²SCAN": 0.22}}, {"form": "D", "Ti": {"height_A": 0.3, "neighbours_A": {"W": [2.16, 2.21]}, "next_atom_beyond_those_A": 2.67, "Voronoi_volume_A3": 15.0, "from_the_nearest_W_site_A": 1.32, "Bader_charge_e": 0.9}, "host_atoms_well_off_their_sites": 1, "over_the_lowest_form_eV": {"r²SCAN": 3.5}}], "lowest_form_over_the_lowest_state_of_Ti_here_eV": {"r²SCAN": 2.14, "PBEsol": 2.0, "RPBE": 2.08}, "main_hops": [{"hop": 1, "between_forms": ["B", "B"], "atoms_that_move_A": [["Ti", 2.74]], "Ti_at_the_top": {"height_A": 0.51, "neighbours_A": {"W": [2.34, 2.43, 2.53, 2.53, 2.54, 2.6]}, "next_atom_beyond_those_A": 2.92, "Voronoi_volume_A3": 15.1, "Bader_charge_e": 0.86}, "top_over_its_two_ends_eV": {"r²SCAN": [0.7, 0.7]}, "top_over_the_lowest_form_eV": {"r²SCAN": 0.7}}, {"hop": 2, "between_forms": ["C", "D"], "atoms_that_move_A": [["W", 2.49], ["Ti", 1.42], ["W", 0.96]], "Ti_at_the_top": {"height_A": 0.36, "neighbours_A": {"W": [2.21, 2.23]}, "next_atom_beyond_those_A": 2.61, "Voronoi_volume_A3": 15.0, "Bader_charge_e": 0.91}, "top": "A saddle that converged only to 0.23 eV/Å.", "top_over_its_two_ends_eV": {"r²SCAN": [3.4, 0.12]}, "top_over_the_lowest_form_eV": {"r²SCAN": 3.62}}], "lowest_route_along_[-111]": {"hops_in_a_repeat": 1, "repeat_A": {"[-111]": 2.74, "[1-45]": 0.0}, "highest_hop": 1, "migration_barrier_eV": {"r²SCAN": 0.7, "PBEsol": 0.69, "RPBE": 0.65}}, "lowest_route_along_[1-45]": {"hops_in_a_repeat": 8, "repeat_A": {"[-111]": 1.83, "[1-45]": 6.85}, "highest_hop": 2, "migration_barrier_eV": {"r²SCAN": 3.62, "PBEsol": 3.65, "RPBE": 3.51}}}], "result": {"in the perfect crystal": {"carried_in_r²SCAN_by": "Ti in place of W, with one W vacancy", "activation_energy_eV": {"r²SCAN": 5.57, "PBEsol": 5.29, "RPBE": 4.98}}, "along [-111]": {"carried_in_r²SCAN_by": "Ti as an interstitial, or on a site beside an interstitial W atom", "activation_energy_eV": {"r²SCAN": 2.84, "PBEsol": 2.69, "RPBE": 2.73}}, "along [1-45]": {"carried_in_r²SCAN_by": "Ti in place of W, with one W vacancy", "activation_energy_eV": {"r²SCAN": 4.39, "PBEsol": 4.26, "RPBE": 4.04}}, "segregation_energy_eV_negative_if_bound": {"r²SCAN": -0.04, "PBEsol": 0.03, "RPBE": -0.02}, "easiest_top_over_the_lowest_state_in_the_perfect_crystal_eV": {"r²SCAN": 2.8, "PBEsol": 2.71, "RPBE": 2.7}, "easiest_direction_less_the_perfect_crystal_eV": {"r²SCAN": -2.73, "PBEsol": -2.6, "RPBE": -2.25}, "agreement": "The methods agree on the sign. In r²SCAN, PBEsol and RPBE the activation energy is lower along the boundary. They span 0.48 eV, or 18% of the largest.", "with_the_segregation_energy_counted": {"about": "That difference plus the segregation energy is the change in the activation energy of the flux of Ti, while it's dilute and in equilibrium with the perfect crystal. A strongly bound one soon fills its sites, and then gains less.", "easiest_direction_less_the_perfect_crystal_eV": {"r²SCAN": -2.77, "PBEsol": -2.58, "RPBE": -2.27}, "agreement": "The methods agree on the sign. In r²SCAN, PBEsol and RPBE that flux has a lower activation energy along the boundary. They span 0.50 eV, or 18% of the largest."}, "log10_rates": {"about": "The common logarithm of (kT/h) exp(−E/kT), per second, with that activation energy as E. The prefactor is assumed, and entropies and correlation are left out, so it may be off by a few powers of ten.", "at_100_C": {"easiest direction": {"r²SCAN": -25.5, "PBEsol": -23.4, "RPBE": -24.0, "spread": 2.1}, "perfect crystal": {"r²SCAN": -62.3, "PBEsol": -58.6, "RPBE": -54.4, "spread": 7.9}}, "at_400_C": {"easiest direction": {"r²SCAN": -8.1, "PBEsol": -7.0, "RPBE": -7.3, "spread": 1.1}, "perfect crystal": {"r²SCAN": -28.6, "PBEsol": -26.5, "RPBE": -24.1, "spread": 4.5}}}}, "structures": {"of": "Ti as an interstitial, or on a site beside an interstitial W atom, at the boundary, relaxed in r²SCAN", "cell_A": [[7.3185, 6.8458, 0.0], [-6.4037, 6.8458, 0.0], [0.0, 0.0, 25.9923]], "boundary_at_z_A": 13.0, "symbols": "W W W W W W W W W W W W W W W W W W W W W W W W W W W W W W W W W W W W W W W W W W W W W W W W W W W W W W W W W W W W W W W W W W W W W W W W W W W W W W W W W W W W W W W W W W W W W W W W W W W W W W W W W W W W W W W W W W W W W W W W W W W W W W W W W W W W W W W W W W W W W W W W W W W W W W Ti", "lowest_form_A": [[-3.21, 8.04, 0.61], [-1.44, 10.57, 1.1], [-2.21, 8.12, 24.26], [-2.31, 12.56, 25.34], [0.45, 1.2, 0.61], [2.22, 3.72, 1.1], [1.45, 1.27, 24.26], [1.35, 5.72, 25.34], [-0.47, 8.04, 0.61], [1.3, 10.57, 1.1], [0.53, 8.12, 24.26], [0.43, 12.56, 25.34], [2.28, 8.04, 0.61], [4.05, 10.57, 1.1], [3.28, 8.12, 24.26], [3.18, 12.56, 25.34], [5.02, 8.04, 0.61], [6.79, 10.57, 1.1], [6.02, 8.12, 24.26], [5.92, 12.56, 25.34], [-2.32, 12.93, 2.14], [-2.31, 8.58, 3.0], [-3.23, 10.99, 3.76], [-4.15, 13.44, 4.64], [-1.4, 9.05, 5.49], [-2.31, 11.48, 6.31], [-2.3, 7.1, 7.17], [-3.2, 9.53, 8.02], [-4.12, 11.97, 8.81], [-1.37, 7.6, 9.71], [-2.24, 10.0, 10.68], [-3.25, 12.45, 11.24], [-3.15, 7.98, 12.32], [-2.3, 12.51, 13.61], [-4.09, 9.95, 14.14], [-3.19, 7.62, 15.18], [-3.2, 11.96, 16.03], [-2.27, 9.55, 16.81], [-1.35, 7.11, 17.72], [-4.09, 11.49, 18.56], [-3.17, 9.06, 19.37], [-3.18, 13.44, 20.23], [-2.27, 11.0, 21.1], [-1.34, 8.58, 21.87], [-4.11, 12.94, 22.75], [-3.21, 10.55, 23.72], [1.34, 6.09, 2.14], [1.35, 1.73, 3.0], [0.43, 4.15, 3.75], [-0.49, 6.6, 4.65], [2.27, 2.2, 5.48], [1.36, 4.64, 6.3], [1.36, 0.24, 7.16], [0.46, 2.68, 7.99], [-0.47, 5.14, 8.77], [2.3, 0.74, 9.7], [1.48, 3.14, 10.53], [0.44, 5.66, 11.18], [0.53, 1.13, 12.29], [1.35, 5.65, 13.65], [-0.39, 3.64, 12.53], [0.49, 0.68, 15.24], [0.48, 5.16, 16.1], [1.41, 2.69, 16.87], [2.32, 0.25, 17.73], [-0.43, 4.65, 18.58], [0.48, 2.2, 19.39], [0.48, 6.6, 20.23], [1.39, 4.16, 21.11], [2.32, 1.73, 21.87], [-0.45, 6.1, 22.75], [0.45, 3.7, 23.72], [0.42, 12.93, 2.14], [0.44, 8.58, 3.0], [-0.49, 10.99, 3.76], [-1.4, 13.44, 4.65], [1.34, 9.05, 5.49], [0.44, 11.48, 6.31], [0.44, 7.1, 7.16], [-0.47, 9.54, 8.05], [-1.38, 11.96, 8.83], [1.38, 7.62, 9.7], [0.49, 10.0, 10.69], [-0.51, 12.44, 11.26], [-0.4, 8.0, 12.34], [0.45, 12.5, 13.61], [-1.36, 9.98, 14.12], [-0.43, 7.65, 15.2], [-0.46, 11.95, 16.03], [0.48, 9.56, 16.8], [1.4, 7.1, 17.71], [-1.35, 11.48, 18.54], [-0.43, 9.06, 19.36], [-0.44, 13.44, 20.23], [0.47, 11.0, 21.1], [1.4, 8.58, 21.87], [-1.36, 12.94, 22.75], [-0.47, 10.55, 23.72], [3.17, 12.93, 2.14], [3.18, 8.58, 3.0], [2.25, 10.99, 3.76], [1.34, 13.44, 4.65], [4.08, 9.05, 5.48], [3.17, 11.49, 6.3], [3.18, 7.09, 7.16], [2.27, 9.54, 8.04], [1.36, 11.95, 8.83], [4.12, 7.59, 9.69], [3.21, 9.99, 10.65], [2.25, 12.42, 11.26], [2.36, 8.0, 12.33], [3.2, 12.51, 13.63], [1.42, 9.98, 14.12], [2.3, 7.62, 15.16], [2.29, 11.96, 16.05], [3.2, 9.54, 16.82], [4.13, 7.08, 17.7], [1.39, 11.48, 18.55], [2.31, 9.06, 19.36], [2.31, 13.44, 20.23], [3.22, 11.0, 21.11], [4.15, 8.58, 21.87], [1.38, 12.94, 22.75], [2.27, 10.55, 23.72], [5.92, 12.94, 2.14], [5.92, 8.58, 3.0], [5.0, 10.99, 3.75], [4.08, 13.44, 4.65], [6.84, 9.05, 5.48], [5.92, 11.49, 6.29], [5.93, 7.08, 7.16], [5.0, 9.53, 7.97], [4.1, 11.96, 8.81], [6.88, 7.56, 9.68], [5.91, 9.98, 10.37], [5.0, 12.41, 11.25], [5.11, 8.03, 12.34], [5.91, 12.62, 13.68], [4.14, 9.99, 14.18], [5.03, 7.59, 15.19], [5.04, 11.97, 16.09], [5.94, 9.52, 16.93], [6.88, 7.07, 17.73], [4.13, 11.49, 18.57], [5.05, 9.05, 19.39], [5.05, 13.44, 20.23], [5.96, 11.0, 21.11], [6.9, 8.57, 21.87], [4.13, 12.94, 22.75], [5.02, 10.55, 23.72], [-0.47, 3.06, 14.67]], "top_of_the_easiest_route_A": [[-3.21, 8.04, 0.61], [-1.44, 10.57, 1.1], [-2.21, 8.12, 24.26], [-2.31, 12.56, 25.34], [0.45, 1.2, 0.61], [2.22, 3.72, 1.1], [1.45, 1.27, 24.26], [1.35, 5.72, 25.34], [-0.47, 8.04, 0.61], [1.3, 10.57, 1.1], [0.53, 8.12, 24.26], [0.43, 12.56, 25.34], [2.28, 8.04, 0.61], [4.05, 10.57, 1.1], [3.28, 8.12, 24.26], [3.18, 12.56, 25.34], [5.02, 8.04, 0.61], [6.79, 10.57, 1.1], [6.02, 8.12, 24.26], [5.92, 12.56, 25.34], [-2.33, 12.94, 2.14], [-2.32, 8.58, 3.0], [-3.25, 11.0, 3.75], [-4.16, 13.45, 4.65], [-1.41, 9.05, 5.48], [-2.33, 11.5, 6.28], [-2.32, 7.08, 7.16], [-3.25, 9.53, 7.95], [-4.16, 11.98, 8.77], [-1.38, 7.55, 9.68], [-2.26, 9.97, 10.27], [-3.27, 12.57, 11.16], [-3.21, 7.89, 12.32], [-2.25, 12.6, 13.71], [-4.15, 9.95, 14.46], [-3.16, 7.56, 15.19], [-3.17, 11.96, 16.1], [-2.24, 9.52, 16.87], [-1.33, 7.08, 17.72], [-4.08, 11.48, 18.58], [-3.16, 9.04, 19.38], [-3.17, 13.44, 20.23], [-2.26, 11.0, 21.11], [-1.33, 8.57, 21.87], [-4.1, 12.94, 22.75], [-3.21, 10.54, 23.73], [1.33, 6.09, 2.14], [1.34, 1.74, 3.0], [0.41, 4.15, 3.75], [-0.5, 6.6, 4.65], [2.24, 2.2, 5.48], [1.32, 4.64, 6.29], [1.33, 0.25, 7.17], [0.42, 2.7, 8.05], [-0.49, 5.12, 8.83], [2.26, 0.74, 9.69], [1.39, 3.15, 10.62], [0.4, 5.6, 11.25], [0.47, 1.14, 12.33], [1.42, 5.62, 13.62], [-0.44, 3.11, 14.16], [0.49, 0.73, 15.18], [0.48, 5.12, 16.07], [1.4, 2.68, 16.87], [2.33, 0.23, 17.71], [-0.42, 4.63, 18.56], [0.49, 2.2, 19.38], [0.49, 6.59, 20.23], [1.4, 4.15, 21.11], [2.33, 1.73, 21.87], [-0.44, 6.09, 22.75], [0.45, 3.7, 23.73], [0.42, 12.94, 2.14], [0.43, 8.58, 3.0], [-0.5, 11.0, 3.75], [-1.42, 13.45, 4.65], [1.33, 9.06, 5.48], [0.42, 11.49, 6.3], [0.42, 7.1, 7.16], [-0.46, 9.53, 7.98], [-1.4, 12.01, 8.77], [1.34, 7.62, 9.7], [0.44, 9.99, 10.65], [-0.56, 12.42, 11.24], [-0.49, 8.03, 12.34], [0.45, 12.49, 13.61], [-1.21, 9.94, 14.38], [-0.4, 7.56, 15.2], [-0.42, 11.97, 16.08], [0.51, 9.53, 16.85], [1.42, 7.09, 17.72], [-1.33, 11.48, 18.57], [-0.41, 9.05, 19.38], [-0.42, 13.44, 20.23], [0.49, 11.0, 21.1], [1.42, 8.57, 21.87], [-1.35, 12.94, 22.75], [-0.46, 10.54, 23.73], [3.16, 12.93, 2.14], [3.17, 8.59, 3.0], [2.24, 11.0, 3.76], [1.33, 13.44, 4.65], [4.07, 9.06, 5.5], [3.16, 11.49, 6.32], [3.16, 7.12, 7.16], [2.25, 9.55, 8.05], [1.33, 11.97, 8.83], [4.1, 7.64, 9.7], [3.19, 10.01, 10.7], [2.19, 12.43, 11.25], [2.29, 8.01, 12.36], [3.2, 12.46, 13.61], [1.46, 9.96, 14.15], [2.32, 7.6, 15.2], [2.32, 11.94, 16.04], [3.24, 9.54, 16.81], [4.16, 7.1, 17.72], [1.42, 11.48, 18.55], [2.33, 9.05, 19.37], [2.32, 13.43, 20.23], [3.23, 11.0, 21.1], [4.16, 8.57, 21.87], [1.39, 12.94, 22.75], [2.28, 10.54, 23.72], [5.91, 12.94, 2.14], [5.92, 8.59, 3.0], [4.99, 11.0, 3.76], [4.07, 13.44, 4.65], [6.82, 9.06, 5.49], [5.9, 11.48, 6.31], [5.91, 7.12, 7.17], [5.0, 9.55, 8.06], [4.07, 11.96, 8.84], [6.83, 7.6, 9.72], [5.95, 10.0, 10.7], [4.96, 12.42, 11.26], [5.06, 8.01, 12.34], [5.98, 12.47, 13.61], [4.17, 9.96, 14.13], [5.08, 7.62, 15.2], [5.06, 11.95, 16.03], [5.98, 9.55, 16.82], [6.9, 7.09, 17.71], [4.16, 11.48, 18.55], [5.07, 9.05, 19.37], [5.06, 13.43, 20.23], [5.97, 11.0, 21.11], [6.9, 8.57, 21.87], [4.13, 12.94, 22.75], [5.02, 10.54, 23.72], [3.58, 3.61, 12.49]]}, "run_times": ["search for forms and paths on the learned potential PET-MAD, 25 runs (127 to 151 atoms): 2 to 3,024 s each on 8 vCPUs (AMD EPYC, AMD EPYC 9755, Intel Xeon).", "search for forms and paths on the learned potential PET-MAD, 2 runs (149 to 151 atoms): 4,378 to 7,603 s each on 16 vCPUs (AMD EPYC 9755).", "force constants on the learned potential PET-MAD, from which DFT's optimiser starts, 29 runs (149 to 151 atoms): 42 to 470 s each on 8 vCPUs (AMD EPYC 9755).", "r²SCAN relaxations of forms, paths and saddles in the DFT code, 34 runs (149 to 151 atoms): 13 to 189 s each on one H100.", "r²SCAN single point, with a search for lower electronic states, in the DFT code, 26 runs (128 to 151 atoms): 33 to 55 s each on one H100.", "PBEsol stresses of the perfect crystal, for its lattice, in the DFT code (1 atoms): 4 s on 16 vCPUs (AMD EPYC).", "PBEsol single point, with a search for lower electronic states, in the DFT code, 10 runs (149 to 151 atoms): 23 to 34 s each on one H100.", "RPBE stresses of the perfect crystal, for its lattice, in the DFT code (1 atoms): 5 s on 16 vCPUs (AMD EPYC).", "RPBE single point, with a search for lower electronic states, in the DFT code, 10 runs (149 to 151 atoms): 23 to 26 s each on one H100.", "PBEsol single point, with a search for lower electronic states, in the DFT code, 2 runs (128 to 150 atoms): 88 to 553 s each on 16 vCPUs (AMD EPYC).", "RPBE single point, with a search for lower electronic states, in the DFT code, 5 runs (127 to 150 atoms): 18 to 22 s each on one H200.", "r²SCAN relaxations of forms, paths and saddles in the DFT code, 5 runs (127 to 128 atoms): 152 to 631 s each on 8 vCPUs (AMD EPYC).", "PBEsol single point, with a search for lower electronic states, in the DFT code, 4 runs (127 to 128 atoms): 13 to 20 s each on one H200.", "r²SCAN single point, with a search for lower electronic states, in the DFT code, 7 runs (127 to 128 atoms): 248 to 293 s each on 16 vCPUs (AMD EPYC).", "RPBE single point, with a search for lower electronic states, in the DFT code (128 atoms): 81 s on 16 vCPUs (AMD EPYC)."]}